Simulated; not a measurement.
{"formula": "AlH3", "space_group": "Pnnm", "property": "electric field gradients and quadrupole couplings", "method": {"name": "r²SCAN", "program": "dft", "known_error": "In our tests on 74 crystals, 83 quadrupole couplings of various elements lay typically 10% from the measured ones, and within 25% four times in five, though small ones can be far off."}, "notes": ["The gradients are for atoms at rest. Vzz is the tensor's principal value of largest size. A coupling is the size of eQVzz/h, for the isotope's tabulated quadrupole moment Q (Stone, IAEA, INDC(NDS)-0833, 2021). A site's number counts its element's sites in the structure's order.", "Our tests had no ²H.", "The remaining notes are on the crystal's structure and ground state.", "A real form can lie above another if it is made at high pressure or temperature. DFT can also misrank two forms, as r²SCAN puts rutile above anatase, and hcp Co above bcc.", "The gap in r²SCAN is typically 20 to 30% too narrow, by our tests."], "caution": "Some of these results are doubtful; see the notes after them.", "values": {"sites": {"Al1": {"Vzz_1e21_V_per_m2": 1.06, "asymmetry": 0.12, "Vzz_axis": "towards a neighbouring H", "isotope": "27Al", "quadrupole_coupling_size_MHz": 3.75, "highest_NQR_line_MHz": 1.12}, "Al2": {"Vzz_1e21_V_per_m2": -0.79, "asymmetry": 0.52, "Vzz_axis": "at 37° to the line to its nearest atom, an H", "isotope": "27Al", "quadrupole_coupling_size_MHz": 2.79, "highest_NQR_line_MHz": 0.799}, "H1": {"Vzz_1e21_V_per_m2": 1.75, "asymmetry": 0.0, "isotope": "2H", "quadrupole_coupling_size_MHz": 0.121, "highest_NQR_line_MHz": 0.091}, "H2": {"Vzz_1e21_V_per_m2": 1.51, "asymmetry": 0.02, "isotope": "2H", "quadrupole_coupling_size_MHz": 0.105, "highest_NQR_line_MHz": 0.079}, "H3": {"Vzz_1e21_V_per_m2": -0.63, "asymmetry": 0.89, "isotope": "2H", "quadrupole_coupling_size_MHz": 0.043, "highest_NQR_line_MHz": 0.042}, "H4": {"Vzz_1e21_V_per_m2": 1.23, "asymmetry": 0.22, "isotope": "2H", "quadrupole_coupling_size_MHz": 0.085, "highest_NQR_line_MHz": 0.068}}}, "structure": {"cell": {"a": 5.383, "b": 7.342, "c": 5.753}, "sites": [["Al", "2a", 0, 0, 0], ["Al", "4g", 0.2882, 0.4138, 0], ["H", "2c", 0, 0.5, 0], ["H", "4g", 0.1768, 0.1982, 0], ["H", "4g", 0.4009, 0.6377, 0], ["H", "8h", 0.2017, 0.9148, 0.2017]], "relaxed_in": "r²SCAN", "starting_structure": "a measured one from the Crystallography Open Database"}, "ground_state": {"method": "r²SCAN", "program": "dft", "energy_above_hull_meV_per_atom": 15, "magnetic_order": "none"}, "notes_on_the_results": {"notes": ["By Löwdin's projections, Al1's p orbital along the axis of Vzz holds 0.50 electrons, and the two across it 0.53 each on average; Al2's p orbital along the axis of Vzz holds 0.56 electrons, and the two across it 0.54 each on average. These counts move charge from anions to cations, so they compare only between sites with like neighbours, and to about 0.03 electron. In our tests an imbalance of under 0.2 electron followed the gradient poorly.", "Where the asymmetry is near 1, Vzz's sign and axis say little.", "The remaining notes are on the crystal's structure and ground state.", "The crystal lies 15 meV per atom above another structure of this formula, one from the Materials Project in space group R-3c."]}, "run_times": {"this_property": ["r²SCAN single point with electric field gradients (24 atoms, 180 k-points): 12 s on 4 vCPUs (Intel Xeon).", "r²SCAN single point (24 atoms, 180 k-points): 17 s on 4 vCPUs (Intel Xeon).", "Together these used 1.9 vCPU-minutes."]}}